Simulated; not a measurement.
{"material": "amorphous Hf₅₁Sc₃₁Zr₁₈ oxynitride with 23% N", "family": "amorphous high-κ oxides", "design": {"base": "Hf", "second": "Zr", "second_percent": 18, "third": "Sc", "third_percent": 31, "fourth": null, "fourth_percent": 0, "nitrogen": 23}, "nominal_atomic_percent": {"Hf": 19.21, "N": 14.34, "O": 47.99, "Sc": 11.68, "Zr": 6.78}, "method": "One cell of this glass, which learned potentials quenched from the melt and DFT then relaxed. One cell's values scatter about the glass's. Springs kept the hot anions from pairing. So fast a quench leaves more disorder than a real glass has, and the composition may really crystallise or unmix. VASP then calculated the cells in r²SCAN+rVV10 at one k-point, without spin. A cell counts as relaxed if no force is over 0.15 eV/Å. A learned potential proposes how the ions follow a strain or a field, and directions in which it slides are pinned. That can leave one cell's modulus a fifth too high. The moduli are Voigt's averages, an upper bound. Neighbours are counted within 1.32 times the cation's usual distance to its three nearest anions, and their means are over the cations. The mean bond length averages each kind of bond's median. The formation energy is from the elements' crystals and molecules, whose runs had their own cutoff and k-meshes, with no correction. The electrons' responses are plain r²SCAN's. The spectrum is of independent electrons on a finer mesh, with the empty bands raised by HSE06's shift. Tauc's line is fitted where α is 30,000 to 200,000 per cm, and no gap is given where it ends well below the cells' lowest transitions. The index is at 633 nm, from ε∞ in a finite field, with that spectrum's dispersion.", "check_against_measurements": {"summary": "Against measurements on dense films and bulk glasses of oxides and oxynitrides, this method's mean error, and its root-mean-square error in a change, were: density 1% low and 5% (45 cases); Young's modulus 18% low and 21% (29 cases); index 1% high and 3% (34 cases); dielectric constant κ 3% low and 37% (76 cases); Tauc gap 13% low and 23% (31 cases, and 1 with no value). Over amorphous materials of all sorts, they were 1% high and 2% for 50 bond lengths, and 1% high and 13% for 53 coordination numbers. No formation energy or thermal conductivity was compared.", "properties": {"density": {"bar": "met", "least_change_taken_as_resolved": "12%"}, "Young's modulus": {"bar": "missed, with an error in a change of 21% (23% among films), against a bar of 11% and 64% for predicting no change", "least_change_taken_as_resolved": "26%"}, "refractive index": {"bar": "missed, with an error in a change of 4.1% among films, against a bar of 3.5% and 19% for predicting no change", "least_change_taken_as_resolved": "7%"}, "dielectric constant κ": {"bar": "missed, with an error in a change of 37% (45% among films), against a bar of 15% and 90% for predicting no change", "least_change_taken_as_resolved": "57%"}, "Tauc gap": {"bar": "missed, with an error in a change of 23%, against a bar of 9% and 39% for predicting no change", "least_change_taken_as_resolved": "26%"}, "mean bond length": {"bar": "missed, with an error in a change of 2.7% among films, against a bar of 2% and 22% for predicting no change", "least_change_taken_as_resolved": "4%"}, "mean coordination number": {"bar": "missed, with an error in a change of 13% (15% among films), against a bar of 10% and 69% for predicting no change", "least_change_taken_as_resolved": "17%"}}}, "atoms_in_the_cell": {"Hf": 19, "N": 14, "O": 47, "Sc": 12, "Zr": 6}, "density_g_per_cm3": 7.095, "youngs_modulus_gpa": 140.394, "mean_coordination": 5.865, "mean_bond_length_angstrom": 2.121, "formation_energy_ev_per_atom": -3.222, "static_dielectric_constant": 20.229, "refractive_index": 2.259, "tauc_gap_ev": 3.607, "bulk_modulus_gpa": 126.787, "shear_modulus_gpa": 53.364, "electronic_dielectric_constant": 4.856, "hse06_gap_between_levels_at_gamma_ev": 3.857, "failures": [], "structure_from_the_learned_potential": {"cubic_cell_side_angstrom": 10.832, "positions_angstrom": {"Hf": [[3.412, 3.541, 1.995], [10.307, 7.472, 3.69], [3.167, 2.378, 4.828], [8.811, 4.91, 9.137], [6.483, 7.423, 9.444], [10.71, 2.565, 4.524], [3.492, 7.132, 7.894], [5.257, 2.284, 7.204], [5.715, 8.376, 2.653], [0.736, 6.405, 9.831], [9.847, 10.257, 6.771], [7.065, 2.453, 3.396], [9.021, 8.711, 0.633], [7.039, 0.147, 1.088], [8.57, 5.123, 4.437], [1.335, 9.65, 9.986], [5.256, 4.87, 4.338], [2.717, 1.759, 10.071], [1.775, 5.18, 4.214]], "N": [[8.763, 10.648, 10.776], [3.08, 10.662, 9.359], [10.726, 8.654, 5.565], [4.403, 3.877, 6.051], [9.977, 1.002, 5.589], [2.569, 9.219, 0.807], [1.586, 3.289, 3.121], [6.765, 2.088, 5.463], [8.595, 0.639, 8.024], [4.0, 2.956, 8.934], [6.798, 3.272, 8.149], [5.595, 0.206, 7.265], [1.484, 3.428, 5.65], [3.556, 5.296, 3.204]], "O": [[0.127, 10.442, 8.49], [0.011, 8.127, 10.642], [7.148, 8.611, 7.925], [4.845, 4.025, 0.62], [4.934, 5.934, 9.035], [7.487, 9.003, 1.998], [3.607, 8.58, 3.227], [7.716, 4.29, 10.706], [3.214, 1.572, 6.719], [3.188, 8.783, 6.601], [1.588, 7.901, 8.51], [9.997, 2.575, 0.515], [6.945, 5.352, 5.67], [4.878, 7.629, 1.002], [10.028, 9.034, 2.482], [5.899, 0.842, 10.24], [3.096, 0.526, 4.246], [7.617, 0.462, 3.264], [4.806, 2.849, 3.434], [10.795, 1.007, 3.05], [6.493, 9.28, 10.433], [8.467, 7.171, 4.649], [2.412, 6.27, 0.085], [5.636, 6.854, 3.969], [4.53, 8.41, 9.025], [2.398, 6.459, 5.87], [6.947, 4.487, 3.251], [5.123, 10.304, 1.817], [2.191, 3.533, 0.299], [5.044, 6.894, 6.572], [9.384, 3.741, 5.713], [7.462, 6.079, 8.207], [10.21, 5.208, 10.64], [5.689, 9.132, 4.792], [6.923, 2.15, 1.38], [8.127, 7.174, 10.551], [8.185, 9.698, 5.624], [9.439, 5.847, 2.658], [2.272, 5.356, 8.437], [10.331, 6.151, 8.143], [1.238, 2.293, 8.777], [10.734, 5.867, 5.078], [1.268, 6.803, 3.006], [9.522, 3.128, 8.56], [3.027, 1.429, 1.362], [0.849, 0.638, 10.811], [9.089, 3.21, 3.26]], "Sc": [[9.118, 4.265, 1.312], [3.937, 7.84, 5.032], [3.585, 4.786, 10.091], [2.866, 7.333, 1.735], [3.166, 10.506, 2.507], [6.178, 2.968, 10.373], [9.464, 10.564, 3.784], [3.611, 10.509, 7.386], [5.933, 5.08, 7.383], [6.593, 10.817, 5.36], [0.769, 2.02, 1.547], [6.969, 7.744, 5.825]], "Zr": [[10.019, 1.309, 9.63], [2.296, 3.454, 7.541], [6.963, 10.508, 8.745], [8.383, 2.411, 6.898], [4.364, 9.612, 10.682], [0.55, 7.105, 6.625]]}}, "structure_relaxed_by_dft": {"cubic_cell_side_angstrom": 10.829, "positions_angstrom": {"Hf": [[3.431, 3.524, 1.99], [10.308, 7.467, 3.685], [3.176, 2.394, 4.831], [8.803, 4.928, 9.14], [6.464, 7.409, 9.478], [10.695, 2.557, 4.537], [3.486, 7.13, 7.894], [5.249, 2.288, 7.205], [5.718, 8.361, 2.644], [0.725, 6.406, 9.838], [9.829, 10.241, 6.774], [7.056, 2.453, 3.385], [9.024, 8.705, 0.642], [7.039, 0.145, 1.092], [8.578, 5.126, 4.439], [1.336, 9.645, 9.971], [5.281, 4.873, 4.328], [2.721, 1.749, 10.072], [1.785, 5.193, 4.2]], "N": [[8.764, 10.639, 10.777], [3.082, 10.655, 9.333], [10.72, 8.647, 5.555], [4.393, 3.871, 6.033], [9.96, 0.986, 5.582], [2.588, 9.217, 0.802], [1.624, 3.272, 3.134], [6.756, 2.098, 5.464], [8.589, 0.645, 8.026], [3.987, 2.963, 8.941], [6.789, 3.279, 8.161], [5.578, 0.205, 7.257], [1.481, 3.412, 5.648], [3.566, 5.295, 3.194]], "O": [[0.129, 10.442, 8.481], [0.019, 8.131, 10.656], [7.121, 8.599, 7.938], [4.848, 4.043, 0.616], [4.914, 5.93, 9.024], [7.49, 9.005, 1.994], [3.624, 8.567, 3.214], [7.696, 4.309, 10.704], [3.198, 1.592, 6.729], [3.181, 8.768, 6.595], [1.583, 7.899, 8.512], [10.002, 2.583, 0.517], [6.95, 5.349, 5.666], [4.906, 7.607, 0.981], [10.027, 9.034, 2.487], [5.874, 0.828, 10.242], [3.152, 0.522, 4.27], [7.609, 0.465, 3.27], [4.836, 2.856, 3.423], [10.781, 1.018, 3.053], [6.499, 9.279, 10.433], [8.462, 7.173, 4.642], [2.396, 6.246, 0.096], [5.648, 6.851, 3.97], [4.53, 8.402, 9.027], [2.391, 6.445, 5.859], [6.966, 4.497, 3.239], [5.137, 10.286, 1.824], [2.196, 3.515, 0.303], [5.031, 6.878, 6.555], [9.384, 3.732, 5.718], [7.44, 6.084, 8.217], [10.198, 5.21, 10.65], [5.677, 9.123, 4.783], [6.943, 2.157, 1.364], [8.132, 7.162, 10.552], [8.155, 9.69, 5.649], [9.436, 5.857, 2.647], [2.252, 5.361, 8.437], [10.306, 6.154, 8.155], [1.225, 2.289, 8.787], [10.724, 5.854, 5.065], [1.28, 6.815, 3.007], [9.514, 3.136, 8.569], [3.06, 1.416, 1.367], [0.868, 0.64, 10.811], [9.086, 3.22, 3.264]], "Sc": [[9.089, 4.268, 1.312], [3.931, 7.838, 5.027], [3.576, 4.785, 10.09], [2.873, 7.331, 1.719], [3.189, 10.498, 2.518], [6.174, 2.975, 10.368], [9.468, 10.56, 3.778], [3.585, 10.518, 7.343], [5.929, 5.094, 7.379], [6.573, 10.81, 5.342], [0.775, 2.026, 1.552], [6.971, 7.755, 5.818]], "Zr": [[10.032, 1.324, 9.625], [2.263, 3.457, 7.543], [6.954, 10.495, 8.729], [8.375, 2.416, 6.91], [4.378, 9.633, 10.66], [0.538, 7.088, 6.625]]}}, "run_times": ["melt and quench on the learned potential PET-MAD-S 1.6 (with VASP's single points, to correct its pressure), 6 runs (98 to 101 atoms): 7,275 to 9,758 s each on 4 vCPUs (AMD EPYC).", "r²SCAN+rVV10 relaxation in VASP, 6 runs (98 to 101 atoms): 440 to 1,708 s each on 16 vCPUs (AMD EPYC, Intel Xeon).", "r²SCAN response to a field in VASP, 4 runs (98 to 101 atoms): 1,385 to 3,046 s each on 16 vCPUs (AMD EPYC, Intel Xeon).", "r²SCAN+rVV10 force constants in VASP, 4 runs (98 to 101 atoms): 585 to 1,806 s each on 16 vCPUs (Intel Xeon).", "r²SCAN+rVV10 elastic constants in VASP, 6 runs (98 to 101 atoms): 828 to 1,172 s each on 16 vCPUs (AMD EPYC, Intel Xeon).", "HSE06 levels in VASP, 4 runs (98 to 101 atoms): 299 to 512 s each on 16 vCPUs (AMD EPYC).", "r²SCAN optical spectrum in VASP, 4 runs (98 to 101 atoms): 768 to 1,281 s each on 16 vCPUs (AMD EPYC, Intel Xeon)."]}